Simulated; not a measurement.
{"property": "migration barrier of a dopant or an impurity", "host": "CaF2", "host_structure": "fluorite-type", "guest": "Na", "defect": "interstitial Na", "charge": 1, "unpaired_electrons": 0, "choice_of_charge": "Only this charge was tried. It needn't be the stable one at a given Fermi level.", "definition": "The highest point of the lowest path that was found on which the guest can travel without end in at least one direction, counted from the defect's lowest form (a form is a relaxed local minimum), at a fixed charge and spin. As for diffusion in equilibrium, the path needn't pass through that form, though a guest that starts there has to get out of it first. The guest may take a host atom's site while that atom stays beside it (within 3.3 Å for the lowest form, unless the path has a lower one, and about 4.7 Å on the way, or 0.3 Å more in the larger cell). It leaves out the energy to form the defect, and any trapping at others.", "method": "Plane-wave PAW DFT in our DFT code, on the host's r²SCAN lattice, with the supercell fixed and all atoms free. Forms were relaxed from many starts and joined by climbing-image elastic bands, in r²SCAN at 420 eV, in 81 sites with one mean-value k-point. The search then went on from its low forms and hops in 324 sites with the Γ point. In all it took 68 relaxations and 40 bands in r²SCAN. r²SCAN's barrier is from single points on the deciding structures, at 520 eV with one mean-value k-point. HSE06's adds to each of those the change from r²SCAN to HSE06 in the 81-site cell, where both relaxed the forms and the bands. HSE06 had no search of its own. The barrier has no spin polarisation. Single points at 420 eV, with the searches' k-points, then tested the lowest form and the highest saddle against r²SCAN's triplet and, if that lay under 2.5 eV above, against a start with opposite spins. Warnings about magnetism can come from those. A charged cell has a uniform background, and no correction, which would nearly cancel in a barrier. There is no zero-point, thermal, spin–orbit or added dispersion term.", "known_errors": "Against measured barriers of interstitials, r²SCAN missed 13 in covalent semiconductors, mostly silicon, by 0.11 eV on average (at worst 0.75 too low); 5 of H, Li and He in TiO₂, SnO₂ and In₂O₃ by 0.42 eV on average (at worst 1.15 too low); and 10 loosely measured ones, most in nitrides, by 0.43 eV on average (at worst 1.15 too low). HSE06 did about as well. None was of a halogen or in HfO₂, ZrO₂ or Al₂O₃, and a measured barrier can include trapping or be along a harder direction. The search can miss a lower form or path. A second one, with other random starts and twice the effort, moved 3 of 97 barriers by over 0.1 eV. VASP, on the same structures, came within 0.02 eV of 18 r²SCAN barriers of closed-shell defects in hosts with a gap, on average, and 0.11 at worst.", "migration_barrier_eV": {"r2SCAN": 2.54, "HSE06": 2.49}, "r2SCAN_barrier_is_for_travel": "in all three dimensions", "directions": {"about": "These are r²SCAN's as relaxed, and those by extent count from form A. Directions and planes are in the conventional cell, and stand for their equivalents, which together may span more dimensions than one path does. All but the lowest had a lighter search, and so are upper bounds.", "r2SCAN_barriers_by_extent_of_travel_eV": {"in all three dimensions": 2.54}}, "path": {"about": "Structures and energies here are r²SCAN's as relaxed, before the final single points, and energies count from form A. A letter stands for all of a form's copies by symmetry, and a hop may be taken either way. Up to five of the lowest forms are listed, with those on the path. Other atoms than those named may lie well off their sites.", "forms": {"A": {"r2SCAN_energy_eV": 0.0, "is": "Na between the sites. Nearest to the guest are 8 F at 2.30 Å."}, "B": {"r2SCAN_energy_eV": 1.59, "is": "Na 0.4 Å from a site of Ca, with a displaced Ca atom 3.0 Å from it. Nearest to the guest are 4 F at 2.23 Å and 4 F at 2.70 to 2.71 Å."}}, "hops": [{"hop": 1, "between": ["A", "A"], "largest_moves": "Na by 3.9 Å", "r2SCAN_energies_along_it_eV": [0.0, 0.33, 1.34, 2.41, 2.54, 2.47, 1.91, 0.75, 0.19, 0.0], "is_the_highest": true}], "a_sequence_of_hops_that_repeats": [1], "at_the_highest_saddle": "Nearest to the guest are 4 F at 1.96 to 2.10 Å and 1 Ca at 2.40 Å."}, "r2SCAN_as_relaxed_by_sites_in_the_supercell_eV": {"81": 2.72, "324": 2.54, "81, for the larger cell's form and saddle": 2.73}, "structures": {"about": "The cells are the host's r²SCAN ones. The atoms are those within 4.5 Å of the guest, in Å from it, as r²SCAN relaxed them. The saddle needn't lie beside the lowest form.", "space_group": "Fm-3m (225)", "conventional_cell_ang": [[5.439, 0.0, 0.0], [0.0, 5.439, 0.0], [0.0, 0.0, 5.439]], "supercell_ang": [[0.0, 0.0, 16.316], [16.316, 0.0, 0.0], [0.0, 16.316, 0.0]], "lowest_form": ["Na 0.00 0.00 0.00", "F -1.33 1.33 1.33", "F 1.33 1.33 1.33", "F 1.33 1.33 -1.33", "F -1.33 -1.33 -1.33", "F 1.33 -1.33 1.33", "F -1.33 -1.33 1.33", "F -1.33 1.33 -1.33", "F 1.33 -1.33 -1.33", "Ca 0.00 0.00 2.87", "Ca 0.00 2.87 0.00", "Ca 2.87 0.00 0.00", "Ca -2.87 0.00 0.00", "Ca 0.00 -2.87 0.00", "Ca 0.00 0.00 -2.87"], "highest_saddle": ["Na 0.00 0.00 0.00", "F -1.19 -1.10 1.09", "F 2.05 -0.25 0.24", "F -0.33 2.06 0.24", "F -0.33 -0.24 -2.06", "Ca 1.32 1.41 -1.42", "Ca 0.93 -1.89 1.88", "Ca -1.95 1.00 1.86", "Ca -1.95 -1.86 -1.01", "F -0.36 -0.29 3.21", "F -0.36 -3.22 0.29", "F -3.31 -0.28 0.28", "F 2.38 2.47 0.21", "F 2.38 -0.22 -2.48", "F -0.31 2.47 -2.48", "F 2.32 -0.39 2.99", "F 2.32 -2.99 0.38", "F -0.46 2.39 2.98", "F -0.46 -2.99 -2.40", "F -3.07 2.40 0.37", "F -3.07 -0.38 -2.41", "Ca 3.67 1.04 1.68", "Ca 3.67 -1.69 -1.05", "Ca 0.97 3.74 1.68", "Ca 0.97 -1.69 -3.75", "Ca -1.77 3.74 -1.05", "Ca -1.77 1.05 -3.75", "F -0.43 -3.13 3.13", "F 2.29 2.36 3.00", "F 2.29 -3.01 -2.37", "F -3.20 -0.35 3.12", "F -3.20 -3.12 0.34", "F 2.54 2.62 -2.63"]}, "warnings_in_any_run_including_those_set_aside": {"cutoff_below_recommended": "The cutoff of 420 eV is below the recommended 500 eV.", "barrier_in_doubt": "The path is highest at an end point, so it has no barrier, to the accuracy of force_tolerance.", "neb_end_point": "The last end point is at least 1.597 eV higher than another geometry on the same side of the energy maximum, so the barrier from this end point is underestimated.", "lost_moment": "An atom or the cell lost its initial magnetic moment."}, "run_times": ["a first look at one charge, with several r²SCAN relaxations side by side, in our DFT code (82 atoms): 83 s on 16 vCPUs (AMD EPYC).", "a stretch of the search, which is many r²SCAN relaxations and elastic bands, in our DFT code, 2 runs (82 to 325 atoms): 1,828 to 4,387 s each on 16 vCPUs (AMD EPYC).", "r²SCAN single point, in our DFT code, 2 runs (82 atoms): 19 to 29 s each on 16 vCPUs (AMD EPYC).", "r²SCAN single point, at the higher cutoff and on the finer mesh, in our DFT code, 2 runs (325 atoms): 172 to 191 s each on 16 vCPUs (AMD EPYC).", "relaxations in r²SCAN and then in HSE06, in our DFT code (82 atoms): 67 s on 16 vCPUs (AMD EPYC).", "elastic bands in r²SCAN and then in HSE06, with their ends' relaxations, in our DFT code (82 atoms): 404 s on 16 vCPUs (Intel Xeon).", "HSE06 single point, in our DFT code (82 atoms): 82 s on 16 vCPUs (Intel Xeon).", "r²SCAN single points that test a closed shell against spin-polarised states, in our DFT code, 3 runs (82 to 325 atoms): 56 to 377 s each on 16 vCPUs (AMD EPYC)."]}